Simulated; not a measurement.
{"formula": "Zr4C2SbSe", "space_group": "P-6m2", "property": "phonon-limited electrical resistivity", "method": {"name": "Harmonic phonons and their coupling to the electrons by linear response in r²SCAN, without spin–orbit coupling, and then the Boltzmann equation, whose result our own script scales to the converged plasma energy", "program": "dft", "known_error": "In our tests it gave 0.35 to 1.6 times the measured resistivities of 37 compounds, and typically 0.85 times."}, "notes": ["The mesh of phonons stands for a supercell 13 Å wide. The electrons' smearing of 0.4 eV, with which the phonons were calculated, can hide a weak charge-density wave. For the sums over the Fermi surface, the phonons and their coupling were interpolated onto a much denser mesh.", "The resistivity that is given without an axis is the inverse of the conductivity's mean over directions, the mean free path is a mean too, and the plasma energy a root mean square.", "The wire is a square one along the best of three directions at right angles, whose walls scatter every electron diffusely. Wires in other directions may differ: in our two tests on cubic metals, they gave up to 7% more in NiAl, and about twice as much in ReO₃.", "In our tests on 20 superconductors, λ in r²SCAN was typically 1.5 times the value inferred from experiment."], "caution": "Some of these results are doubtful; see the notes after them.", "values": {"resistivity_300K_microohm_cm": 36, "resistivity_by_axis_300K_microohm_cm": {"a": 28, "c": 91}, "resistivity_rise_300K_percent_per_K": 0.38, "resistivity_77K_microohm_cm": 5.4, "resistivity_of_8nm_wire_along_best_of_three_axes_300K_microohm_cm": 42, "current_weighted_mean_free_path_300K_nm": 6.5, "drude_lifetime_300K_fs": 9.6, "electronic_thermal_conductivity_by_wiedemann_franz_300K_W_per_m_K": 20, "plasma_energy_eV": 3.8, "plasma_energy_by_axis_eV": {"a": 4.3, "c": 2.2}, "root_mean_square_fermi_speed_1e6_m_per_s": 0.49, "states_of_both_spins_at_fermi_level_per_eV_per_atom": 0.4, "electron_phonon_coupling_lambda": 0.57, "transport_electron_phonon_coupling": 0.55, "phonon_energy_below_which_half_of_the_transport_coupling_lies_meV": 18, "phonon_energy_below_which_half_of_the_resistivity_at_77K_lies_meV": 13}, "structure": {"cell": {"a": 3.471, "c": 13.253}, "sites": [["Zr", "2g", 0, 0, 0.353], ["Zr", "2h", "1/3", "2/3", 0.1702], ["C", "2i", "2/3", "1/3", 0.2622], ["Sb", "1a", 0, 0, 0], ["Se", "1d", "1/3", "2/3", 0.5]], "relaxed_in": "r²SCAN", "starting_structure": "a calculated one from the Open Quantum Materials Database"}, "ground_state": {"method": "r²SCAN", "program": "dft", "energy_above_hull_meV_per_atom": 8, "magnetic_order": "none"}, "notes_on_the_results": {"notes": ["The density of states is averaged over much less than 0.1 eV, and a mean over that range differs from it.", "In μΩ cm, the resistivity is 1207 times the transport coupling, λ_tr, over the square of the plasma energy in eV, times 0.92 for how fully 300 K excites the phonons, and times 0.84 for the rest: the current favours the states that scatter least, and the bands change within kT of the Fermi level. The rise with temperature and the value at 77 K are by Ziman's formula, which at 77 K lay 10 to 80% above the full Boltzmann equation in our tests.", "The mean free path isn't scaled to the converged plasma energy, and its convergence with the mesh for the Fermi surface wasn't checked. With an eighth of the points on the mesh for the Fermi surface, the resistivity comes out within 1%, and changes by up to 4% along single directions, and the wire's differs by 1%. The full mesh's density of states is within 3% of the converged one. The phonons' own mesh wasn't refined. At q = (0, 0, 0.5) and q = (0.5, 0, 0.5) in the reciprocal axes of the cell that is given, where a distortion would double the primitive cell, the phonons are merely interpolated, so an instability there could be missed."]}, "run_times": {"this_property": ["r²SCAN single point, 2 runs (8 atoms): 11 s (98 k-points) and 30 s (784 k-points) on 4 vCPUs (Intel Xeon).", "r²SCAN relaxation (8 atoms, 363 k-points, 5 steps): 38 s on 4 vCPUs (Intel Xeon).", "r²SCAN DFPT electron–phonon coupling with its ground state, Boltzmann resistivity and Eliashberg equations (8 atoms, 432 k-points, 16-point q-mesh, 3,456-point fine k- and q-mesh): 7.1 min on 60 vCPUs (Intel Xeon).", "Together these used 7.2 vCPU-hours."]}}